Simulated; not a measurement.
{"formula": "Ba2InF8", "space_group": "P-1", "property": "relaxed structure and formation energy", "method": {"name": "r²SCAN", "program": "dft", "known_error": "On oxides and halides in our tests, it missed measured formation enthalpies by 0.07 eV per atom and volumes by 1% on average. Its competing phases and elements may have used any of our builds. Put on one zero, their energies agreed within 0.13 meV per atom in nine of ten, but about one magnetic run in fifty ended in another state."}, "notes": ["A learned potential took the relaxation's first steps, and DFT finished it. No distortion of lower symmetry was looked for, except any that an order of spins or orbitals brings, so the crystal may be unstable against one.", "The hull is built from a list of measured and predicted phases of these elements, in the same method. Most of those were relaxed by a learned potential and then loosely by DFT, which in a few left the potential's cell as it was.", "A label such as F1 counts that element's sites, in the structure's order.", "The formation energy is relative to bcc Ba, tetragonal In and F₂ molecules.", "Our list of phases has no other structure of this formula, so none was compared.", "Where the moments lie on non-metals, the gap in r²SCAN can be far narrower than a hybrid functional's.", "r²SCAN can choose the wrong magnetic order, or give one to a crystal that really has none."], "caution": "Some of these results are doubtful; see the notes after them.", "values": {"formation_energy_eV_per_atom": -3.289, "energy_above_hull_meV_per_atom": 70, "cohesive_energy_eV_per_atom": 4.52, "band_gap_eV": 1.82, "gap_is_direct": false, "least_direct_gap_eV": 1.84, "density_g_per_cm3": 5.14, "volume_Å3_per_atom": 15.9, "magnetic_order": "ferromagnetic", "kind_of_order_is_decided_in_this_method": false, "net_moment_μB_per_formula_unit": 1.0, "dimensions_of_bonding": 3, "is_polar": false, "nearest_neighbours_Å": {"F–F": 1.99, "In–F": 2.07, "Ba–F": 2.65}, "neighbours": {"Ba": "11 F (10 at 2.65 to 2.95 and 1 at 3.34 Å) [2 more F at 3.98 to 4.01 Å]", "In": "6 F (2 at 2.07, 2 at 2.08 and 2 at 2.12 Å) [InF₆ octahedron, angles 81 to 99°]", "F1": "1 In at 2.12 Å and 3 Ba (1 at 2.72, 1 at 2.76 and 1 at 3.34 Å)", "F2": "1 In at 2.08 Å and 3 Ba (1 at 2.77, 1 at 2.81 and 1 at 2.88 Å)", "F3": "1 F at 1.99 Å and 3 Ba (1 at 2.69, 1 at 2.79 and 1 at 2.95 Å)", "F4": "1 In at 2.07 Å and 2 Ba at 2.65 and 2.74 Å"}, "shortest_distances_of_other_pairs_Å": {"Ba–In": 3.73, "Ba–Ba": 3.87}, "lowest_mixture_of_other_formulas": [{"formula": "Ba3In2F12", "space_group": "P4/mbm", "share_of_atoms": 0.773, "formation_energy_eV_per_atom": -3.603, "structure_is_from": "the Materials Project"}, {"formula": "BaF2", "space_group": "Fm-3m", "share_of_atoms": 0.136, "formation_energy_eV_per_atom": -4.183, "structure_is_from": "the Materials Project"}, {"formula": "F2", "space_group": "C2/c", "share_of_atoms": 0.091, "formation_energy_eV_per_atom": -0.048, "structure_is_from": "the Materials Project"}], "energy_above_that_mixture_meV_per_atom": 70}, "structure": {"cell": {"a": 4.763, "b": 5.683, "c": 7.408, "alpha": 113.99, "beta": 106, "gamma": 89.5}, "sites": [["Ba", "2i", 0.2358, 0.3428, 0.7204], ["In", "1a", 0, 0, 0], ["F", "2i", -0.0079, 0.2271, 0.3061], ["F", "2i", 0.1988, 0.727, 0.0965], ["F", "2i", 0.3834, 0.8698, 0.5161], ["F", "2i", 0.3711, 0.241, 0.0633]], "relaxed_in": "r²SCAN", "before_relaxation": {"source": "a calculated one from the Alexandria database", "space_group": "P-1", "cell": {"a": 4.608, "b": 5.496, "c": 7.725, "alpha": 107.08, "beta": 104.3, "gamma": 95.8}, "sites": [["Ba", "2i", 0.3243, 0.3467, 0.6783], ["In", "1a", 0, 0, 0], ["F", "2i", 0.0688, 0.3077, 0.2608], ["F", "2i", 0.151, 0.793, 0.1836], ["F", "2i", 0.2737, 0.8073, 0.5476], ["F", "2i", 0.4137, 0.2282, 0.0152]]}}, "notes_on_the_results": {"notes": ["The lowest orders that were compared lie within 1 meV per magnetic atom of each other, so in this method the crystal would order only below about 10 K, if at all, unless other pairs of spins couple more strongly.", "The crystal's relaxation moved far from the starting structure.", "Through its 11 F, Ba shares faces with 2 Ba and 1 In, edges with 5 Ba and 1 In, and corners with 2 Ba and 3 In. Through its 6 F, In shares faces with 2 Ba, edges with 2 Ba, and corners with 6 Ba.", "The magnetic order is undecided, since the lowest states are too close to rank with confidence.", "The band gap is indirect, from a point near k = (0.13, 0.29, −0.47) to the zone-boundary point k = (0, 0.5, 0). Both edges of the gap belong to the minority spin. The least direct gap within one spin lies at a point near k = (0.14, 0.33, −0.44). Here k is in the reciprocal axes of the conventional cell."]}, "run_times": {"relaxation_and_ground_state": ["The learned potential PET-MAD, first guess at the structure, which DFT may not use (11 atoms): 18 s on 4 vCPUs (AMD EPYC).", "r²SCAN single point, 6 runs (11 atoms): from 7 s (48 k-points, light settings) to 15 s (60 k-points, spin-polarised) on 4 vCPUs (AMD EPYC), summing to 63 s.", "r²SCAN single point, 24 runs (spin-polarised): from 5 s (22 atoms, 24 k-points, light settings) to 24 s (22 atoms, 120 k-points) on 16 vCPUs, summing to 4.4 min.", "r²SCAN relaxation, 2 runs (11 atoms, spin-polarised): 7 s (48 k-points, 2 steps) and 80 s (240 k-points, 24 steps) on 16 vCPUs (AMD EPYC).", "r²SCAN single point (11 atoms, 48 k-points, spin-polarised, light settings): 40 s on 4 vCPUs (AMD EPYC).", "r²SCAN single point with band energies, 2 runs (11 atoms, 240 k-points, spin-polarised): 18 s (bands at 216 k-points) and 19 s (bands at 37 k-points) on 16 vCPUs (AMD EPYC).", "Together these used 1.9 vCPU-hours."]}}